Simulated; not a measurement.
{"formula": "IrZn4", "space_group": "Im-3m", "property": "optical response and colour of a metal", "method": {"name": "r²SCAN", "program": "dft", "known_error": "In our tests on 21 metals, its reflectance near 633 nm missed the measured one by 4 percentage points in the median, but by 19 to 28 in copper, TiN and AuAl₂, and in an earlier test by 38 in VN."}, "notes": ["The spectrum is that of independent particles, without local fields or spin–orbit coupling. The free electrons' damping isn't calculated, but taken as 0.1 eV. The transitions between bands are smeared by 0.1 eV, and their lifetimes, which would smooth peaks and dips, are left out.", "A reflectance is a flat surface's at normal incidence, and the colour is that of its mirror reflection in daylight. They and ε are means over polarisations. The film is free-standing and has that mean ε, and the sunlight is AM1.5G. The sphere is far smaller than the wavelength, and a value for a range is a mean over photon energy. The dip is the lowest clear local minimum from 390 to 750 nm, and its place is only rough.", "The lowest plasmon is taken as the first energy at which ε₁ rises through zero with an ε₂ under 2, or under 5 if that zero is sharp. The strongest peak of energy loss can lie far higher. Over 8 eV ε₁ often grazes zero, so the plasmon can be many eV wide, and another zero could have counted. Its energy hasn't been tested against measurement."], "caution": "The crystal's structure or ground state is in some doubt; see the notes after the results.", "values": {"unscreened_plasma_energy_of_free_electrons_eV": 4.34, "lowest_plasmon_eV": 13.46, "interband_onset_eV": null, "reflectance_percent": {"450 nm": 37, "550 nm": 36, "633 nm": 40, "650 nm": 38}, "permittivity_at_633_nm": {"ε1": 7.4, "ε2": 12}, "dip_in_reflectance": {"wavelength_nm": 700, "reflectance_percent": 32}, "interband_ε2": {"0.5 eV": 27, "0.75 eV": 19, "1 eV": 12, "1.25 eV": 8.8, "1.5 eV": 8.9, "2 eV": 13, "3 eV": 12, "5 eV": 8.2}, "colour_CIELAB": {"L*": 69, "a*": 5, "b*": 2, "C*": 6}, "sunlight_absorbed_by_an_opaque_piece_percent": 53, "daylight_through_a_10_nm_film_percent": 38, "absorption_of_a_small_sphere_in_water_um2_per_um3": {"400 to 700 nm": 15, "700 to 1350 nm": 11}, "mean_interband_ε2_from_800_to_2500_nm": 14}, "structure": {"cell": {"a": 5.709}, "sites": [["Ir", "2a", 0, 0, 0], ["Zn", "8c", 0.25, 0.25, 0.25]], "relaxed_in": "r²SCAN", "starting_structure": "a calculated one from the Alexandria database"}, "ground_state": {"method": "r²SCAN", "program": "dft", "energy_above_hull_meV_per_atom": 102, "magnetic_order": "none"}, "notes_on_the_results": {"notes": ["The mean ε₁ first rises through zero at 1.38 eV, but with an ε₂ of 9.1 that is too damped to count as a plasmon. The lowest zero that is sharp, or has little loss, is the plasmon at 13.46 eV.", "Up to 8 eV, the mean ε₂ of the transitions between bands has local peaks of 28 at 0.4 eV, 14 at 2.0 eV and 14 at 3.6 eV. It is already over 1 at 0.3 eV, the lowest energy that is looked at, so no onset is given. A clear window, in which it stays under 1 just above the plasmon, is looked for only where the plasmon lies under 5 eV.", "Between 0.5 and 5 eV, a small sphere of it in water absorbs with its most prominent peak at 1.32 eV, where its cross-section for each volume is 14 μm² per μm³ and ε is −1.4 + 9.3i. By 5 eV that cross-section has risen further, to 63. The sphere's plasmon needs ε₁ near −3.5 and a small ε₂.", "The remaining notes are on the crystal's structure and ground state.", "The crystal lies 102 meV per atom above another structure of this formula, one built by analogy with a form of LiZn₄, in space group C2/c."]}, "run_times": {"this_property": ["r²SCAN single point with independent-particle optics (5 atoms, 9×9×9 k-mesh, 66 bands, k·p interpolation between the k-points): 18 s on 4 vCPUs (Intel Xeon)."]}}